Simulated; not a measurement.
{"film": "Cu", "face": "Cu(111)", "precursor": "Cu(acac)2", "co_reactants": ["NH3"], "abbreviations": {"Hacac": "acetylacetone (enol), C5H8O2", "acac": "acetylacetonate, C5H7O2"}, "about": "A calculated cycle of thermal atomic layer deposition (ALD), in growth on one face of the film itself, so it says nothing of nucleation on another material. Its values are calculated, and use a measurement only where they say so. The precursor and the process may never have been tried, and volatility wasn't calculated. * marks an adsorbed species, (g) a gas and (s) a solid. Formulas show which atoms are joined, and no multiple bonds.", "caveat": "In rev-vdW-DF2's tests of this slab with Cl, CO and an adatom, a finer k-mesh than the energies' moved an energy of adsorption by up to 0.02 eV (1.4%), a wider cell (where the site was the same) by 0.03 eV (2.2%), and more held layers by 0.04 eV (3.0%), where the percentages are of those energies' mean size.", "series": ["Thermal ALD on Cu(111) with NH3, in which the metal's precursor changes", "Thermal ALD on Cu(111) from Cu(acac)2, in which the co-reactant changes", "Thermal ALD from Cu(acac)2 and NH3, in which the film or its face changes"], "conditions": "Cu(acac)2 at 10 Pa for 2 s, then NH3 at 100 Pa for 10 s, each followed by 5 s in vacuum.", "method": {"slab": "The slab was cut from the crystal at rev-vdW-DF2's lattice (a = 3.608 Å), and is 6.2 Å thick, with its lowest 50% of atoms held.", "dft": "Plane-wave PAW DFT in our DFT code. Each adsorbed fragment and each step was calculated alone on a slab about 11 to 14 Å wide. Learned potentials proposed poses and paths, and rev-vdW-DF2 gave the structures and the adsorbates' harmonic vibrations. r²SCAN+rVV10, optB88-vdW and RPBE are single points on those. optB88-vdW is close kin to rev-vdW-DF2, so their agreement shows little. RPBE has no dispersion, and can leave a molecule unbound on those structures, which acts as a false barrier to its landing, so its kinetics means little for bulky precursors.", "network": "The steps were listed by rule: the loss of each ligand, the scissions of small fragments, chosen transfers of H and of ligands, and the ways to volatile products. A step outside that list may be faster. A metal complex or silane that any of our cycles doses is taken only in the pose in which it lands, even where a step makes it on the face. Some have a form that is lower by 0.2 to about 2 eV, so such a step can be far too slow. A larger ligand breaks down only by the one or two routes that a rough search with the learned potential PET-MAD found easiest, and takes H in one order. That choice matters: for one Ru precursor, adding other cycles' carbon fragments cut the growth 7 to 600 times, and the precursor's own deposition thousands of times.", "rates": "Harmonic transition-state theory, on the adsorbates' own modes less a saddle's lowest, with those under 50 cm⁻¹ raised to that, and ideal gases with their full entropy. There's no tunnelling, and equivalent paths count once. Diffusion and a molecule's landing in its adsorbed state are assumed to have no barrier. An atom joins or leaves a solid, with no barrier, as a bare adatom. On a flat face a lone one usually lies well above the solid, so the last ligand may leave more easily at a real step or island. A metal atom can also do so with one of the face's O, as at a kink, and in a further run with one halogen. Either can give etching, which may or may not be real. Where DFT's layers of a compound film's own elements, or of Al or Zn, gather into islands, atoms also pass straight between those and the solids, which can speed etching as well as growth, though a step's values are a lone adatom's. Other atoms first have to leave theirs.", "simulation": "Our own mean-field rate equations, with 15 sites a nm² and nothing fitted to measurements, ran from the clean face for up to 100 cycles. Residues can go on building up for thousands, so even a growth that isn't marked as still changing may later fall, or stop. By-products never return, one with a metal, Si or B but no C or H leaves no faster than its vapour pressure in that functional allows (where it isn't also a reactant, and the calculated solids and 100 Pa of O2 can make it up; RPBE's is often many powers of ten above the others', and can give false etching), and the face keeps its structure. In a cycle, residues stay on top and block the face, and a solid that their chemical potentials favour is only noted. The precursor was also run by itself, on the steps that all its cycles on this face share, and once more with its metal's carbides, nitrides, oxides and phosphides free to grow and one atomic layer of the film within reach. Any carbon of its own can also become graphite, with no barrier, in a third such run, and in no other. In those three its own O, and its N except on a nitride, are crowded as its other fragments are. No other solid has a surface of its own, so the model can miss the growth of an oxide that ends a real window. The cycles ended sooner only where they repeated exactly, or were very slow to integrate. Any others are marked as still changing if their deposit varied by over 5% plus 0.005 atoms a nm² in the last 30, unless they swing. A swing's mean can depend on the time steps. Bare foreign adatoms that are under 1e-20 a site name no solid, unless the face also holds islands of them, or bare carbon chains.", "crowding": "A fragment's binding weakens as in DFT's layers of it, or of one with the same two or more atoms other than H, and steeply beyond the densest, which a small cell can make too sharp for a large ligand. Any other, and NH3, is raised by the layer's spreading pressure times its van der Waals footprint, and if it's volatile by at most its binding. Any attraction in DFT's layers is left out, unless single atoms gather into islands. A gas with a calculated vapour pressure counts as volatile above 1e-4 Pa, a sharp switch that can itself start or stop the growth. Only this cycle's own layers lend their curves, so another cycle on this face may crowd the same fragment differently. A molecule that may lie on top of the layer takes almost no room, so one that evaporates slowly can pile up past a layer. A metal complex's saddle is raised as its reactants are, and any other by the mean of its two sides. There are no hydrogen bonds between unlike species, so NH3 and H2O are hindered too much. In 5678 of our rev-vdW-DF2 calculations of a fragment or a saddle in a layer of another, made after this rule was chosen, the mean rise was 0.52 eV, and 0.80 eV by this rule, whose mean error was 0.50 eV (77% of the rises' mean size). 40% of those layers were of O, CO, Cl or F, and 75% on pure metals. A full layer can jam, since a step's products need their whole size in it, which can give a false lack of growth. Growth can be very sensitive to those sizes: making one residue 7% smaller cut one cycle's a hundredfold, and giving fragments that differ only in H their own sizes, in place of one, moved some onsets by over 200 K, in several functionals alike. The model also assumes that H crowds only H, that bare metal atoms crowd only each other, that a co-reactant's own O, N, halogen, Si, B, Al or Zn species crowd only each other (but for O beside a halide or oxide precursor), and that all the rest crowd each other. In DFT's layers those groups do crowd each other. The assumption stands in for a real layer's defects and for reactions on top of it, so the groups' amounts can add up to more than a real face holds. One further run has a single group. Where a layer was calculated in two cells, and its lone fragment binds more strongly in the wider one than in the narrower, that gain is left out, as is any smaller repulsion."}, "checks_against_measurements": ["This model missed our pass mark against published processes (70% of each outcome right, and temperatures within 50 K, better than guessing their median and 75% in order). So did an earlier version, whose cases guided its changes. It ran at its own doses, on flat faces, and is fitted to no case, but wasn't built blind to any. Growth counted, self-limited or not, at any temperature that the paper tried, unless one foreign solid stayed favoured. The figures are rev-vdW-DF2's. Its new cases are too few for a pass. Of 6 processes that grew the metal, it grew it in 3, but all of those are just old cases with one more dose. In 6 that grew an oxide or a nitride, it grew no metal, but nothing else either. For 7 precursors, its temperatures of decomposition were a mean 219 K from the published ones (42% of the absolute temperature; +162 K with its sign), or 120 K (23%; +40 K) if their carbon can become graphite, against 85 K for guessing their median. Many of the published ones are only upper bounds, and one is disputed. On the old cases, which are no test of the changes, it grew the metal in 19 of the 24 that did (RPBE in 4, and rev-vdW-DF2 in 2 if every adsorbate crowds every other), and wrongly in 3 of the 11 that didn't. It was off by 78 K (16%; +58 K) in 18 lowest reported temperatures of growth, against 47 K for guessing, and by 267 K (50%; +255 K) in 8 of decomposition, or 126 K (24%; +37 K) with graphite, against 86 K. Temperatures outside 50 to 650 °C count as those ends, and without graphite 9 of the 15 precursors didn't decompose below 650 °C. Most of the processes that grew the metal burn the ligands of Ru, Rh or Ir, and none confirms the model's growth from a chloride, or of a silicide or an aluminide.", "The model also missed our pass mark on published processes for Co, Cu, Ni, Pt, W and four nitrides, with no silicide or aluminide among them. They were listed beforehand, but the model was then changed after runs on closely related cycles, and a few weren't calculated. In rev-vdW-DF2 it grew the metal in 13 of 15 that did (7 if every adsorbate crowds every other, and 4 in RPBE), though two of those were only a Cu precursor's own decomposition. The count stayed at 13 until more of nitrogen's steps were added, which made it 14, but that came after these results had been seen, so the gain is no test. It grew the metal in just 2 of 12 more that had been set aside as poorer tests. It grew a conducting nitride in 2 of 10 that did, and only from 450 °C. Of 28 that gave an oxide, another nitride or nothing, it wrongly grew the conductor in 11 (4 with that crowding), and nothing in 14. With O₂ or O₃ as the only co-reactant, all 12 processes of Co, Cu, Ni and W really gave oxides, but it gave the metal in 7. It was off by a mean 122 K (23% of the absolute temperature; +89 K with its sign) in 11 lowest reported temperatures of growth, most of all on the nitrides, against 79 K for guessing their median. In 11 temperatures of decomposition, many only bounds and none on Cu or Ni, it was off by 264 K (51%; +264 K), or 135 K (26%; +84 K) with graphite, against 66 K. Those figures count as 650 °C the 2 that didn't grow below that, and the 7 that didn't decompose (1 with graphite).", "Against the tabulated enthalpies of 26 whole reactions of 12 precursors (halides, carbonyls and RuO₄), for each molecule of precursor, the mean absolute error was 1.57 eV (47% of the mean size) in rev-vdW-DF2, 1.59 (47%) in r²SCAN+rVV10, 1.94 (57%) in optB88-vdW and 1.76 (52%) in RPBE. Every one was too far uphill in every method, so the methods' spread doesn't show this error. VASP repeated three of them in all but RPBE, and was a further 0.05 to 0.36 eV uphill (2% to 13% of the error). In rev-vdW-DF2, 93 differences between them of over 0.3 eV (5.1 on average) were 15% off, and 95% had the right sign. So rev-vdW-DF2 missed our pass mark (0.5 eV and 15%). For 3 that burn two precursors' ligands, the mean absolute error was 5.53 eV (8.9% of the mean size) in rev-vdW-DF2, 4.46 (7.1%) in r²SCAN+rVV10, 5.67 (9.1%) in optB88-vdW and 4.88 (7.8%) in RPBE. So rev-vdW-DF2 missed our pass mark (the same).", "Against 15 barriers of small molecules on Ru, Rh, Ir and NiAl, derived from measurements (three are those of functionals that match molecular beams, one of them RPBE), the mean absolute error was 0.41 eV (46% of the mean size) in rev-vdW-DF2, 0.50 (55%) in r²SCAN+rVV10, 0.35 (39%) in optB88-vdW and 0.16 (18%) in RPBE. On average rev-vdW-DF2 put the 7 from the gas 0.56 eV (77%) too low, the 5 splittings on the surface 0.29 eV (31%) too low and the 3 recombinations 0.28 eV (22%) too high. In rev-vdW-DF2, 29 differences between them of over 0.2 eV (0.87 on average) were 58% off, and 86% had the right sign. So rev-vdW-DF2 missed our pass mark (0.2 eV and 25%, with differences under 50% off and 85% right in sign). RPBE met it. Trends between faces are barely tested. No measured case had a halogen, a precursor or a large ligand, or was on Mo or a silicide.", "Against 9 binding energies of H, O and small molecules on Ru, Rh and Ir, derived from measurements, the mean absolute error was 0.33 eV (29% of the mean size) in rev-vdW-DF2, 0.49 (43%) in r²SCAN+rVV10, 0.33 (29%) in optB88-vdW and 0.29 (25%) in RPBE. In rev-vdW-DF2, all of them were too strong. RPBE's error is mostly that of NH₃ and two alkanes, which it binds too weakly or not at all. In rev-vdW-DF2, 7 differences between them of over 0.2 eV (0.61 on average) were 25% off, and 100% had the right sign. So rev-vdW-DF2 missed our pass mark (0.2 eV and 25%, with differences under 50% off and 85% right in sign). Trends between faces are barely tested. No measured case had a halogen, a precursor or a large ligand, or was on Mo or a compound."], "this_network": {"fragments": 66, "steps": {"with a saddle": 102, "with an estimated top": 1}, "layers": 17}, "how_steps_are_given": "Each functional's list is the reaction energy and the barrier (electronic, in eV), and log10 of the rate constant per second at 200, 300 and 400 °C. All are for the bare face, and count from reactants that lie apart, so crowding changes them. A rate is the constant times each reactant's coverage, and a landing's is for one site at its dose's pressure. The bonds and the prefactor are rev-vdW-DF2's, and the prefactor goes with the electronic barrier at 300 °C. The lists of fastest steps rank only scissions, chosen transfers and desorption, and not additions or most other reverse steps, which may be faster.", "cycle": {"simulation": "rev-vdW-DF2's at 375 °C", "outcome": "self-limited growth", "its last cycle's balance for each Cu atom, to two figures, without traces but with side reactions, which an endless supply of gas can make huge": "Cu(acac)2(g) + 0.99 NH3(g) → Cu(s) + 0.92 Hacac(g) + 1.1 CH3CCH(g) + 1.1 CH2CO(g) + 0.38 NHNH(g) + 0.11 H2(g) + 0.11 N2(g) + 1.1 H2O(g)", "route": "One closed route along that cycle's net flows, for one unit of Cu. Others run beside it, so its net reaction needn't be the balance.", "net": {"reaction": "Cu(acac)2(g) + NH3(g) → Cu(s) + 4/3 Hacac(g) + 2/3 CH3CCH(g) + 2/3 CH2CO(g) + 1/2 NHNH(g) + 2/3 H2O(g)", "electronic energy, and free energy at 200, 300 and 400 °C with each gas at 1 bar, in eV": {"rev-vdW-DF2": [2.62, 0.92, 0.61, 0.31], "r²SCAN+rVV10": [3.14, 1.44, 1.13, 0.83], "optB88-vdW": [2.74, 1.03, 0.73, 0.42], "RPBE": [2.31, 0.61, 0.3, 0.0]}, "agreement": "The functionals agree on the sign at 300 °C, where they differ by up to 0.83 eV, or 120% of its mean size.", "by_other_methods": {"about": "Enthalpy at 298 K, partly from measurement. The gases and the solid's free atoms are in each method, in Gaussians, with rev-vdW-DF2's vibrations. The atoms condense by their elements' measured enthalpies of sublimation (CRC Handbook, 2000), and a compound forms from its elements in rev-vdW-DF2. It has no spin–orbit coupling, whose lowering of a heavy atom would put deposition further downhill. No rate or simulation uses it. Against the tabulated enthalpies of 12 reductions of gaseous halides and oxides by H₂, the mean absolute error was 0.46 eV (20% of the mean size) in ωB97M-V, 0.55 (23%) in ωB97M(2) and 0.35 (15%) in CCSD(T). So ωB97M-V missed our pass mark (0.5 eV and 15%). On the 26 reactions by which the slabs' methods were checked, the mean absolute error was 0.72 eV (21% of the mean size) in ωB97M-V, 0.85 (25%) in ωB97M(2) and 0.32 (9.4%) in CCSD(T). On the 3 that burn ligands, the mean absolute error was 1.68 eV (2.7% of the mean size) in ωB97M-V, 1.68 (2.7%) in ωB97M(2) and 0.32 (2.1%) in CCSD(T) (on the 1 that gave a value). No scored case had Rh or Ir.", "enthalpy_at_25_°C_eV": {"ωB97M-V": 2.67, "ωB97M(2)": 2.58}}}, "doses": [{"dose": "Cu(acac)2", "sum": "Cu(acac)2(g) → Cu(s) + 4/3 Hacac(g) + 2/3 CH3C(C)O* + 2/3 CH2CO(g)", "steps": [{"step": "Cu(acac)2(g) → Cu(acac)2*", "rev-vdW-DF2": [-1.55, 0.0, 3.7, 3.7, 3.6], "r²SCAN+rVV10": [-2.0, 0.0, 3.7, 3.7, 3.6], "optB88-vdW": [-1.8, 0.0, 3.7, 3.7, 3.6], "RPBE": [0.94, 0.94, -11.4, -9.6, -8.2]}, {"step": "Cu(acac)2* → Cu(acac)* + acac*", "rev-vdW-DF2": [-0.04, 0.1, 11.4, 11.6, 11.7], "r²SCAN+rVV10": [-0.05, 0.1, 11.4, 11.6, 11.8], "optB88-vdW": [0.02, 0.11, 11.3, 11.5, 11.7], "RPBE": [-0.54, 0.0, 13.0, 13.1, 13.1], "bonds_at_the_saddle": "Cu–O 2.41 Å", "log10_prefactor": 12.5}, {"step": "Cu(acac)* → Cu* + acac*", "rev-vdW-DF2": [0.57, 0.67, 5.7, 7.0, 7.8], "r²SCAN+rVV10": [0.52, 0.65, 5.9, 7.1, 7.9], "optB88-vdW": [0.53, 0.62, 6.3, 7.4, 8.2], "RPBE": [0.96, 1.08, 1.3, 3.3, 4.7], "bonds_at_the_saddle": "Cu–O 2.54 Å", "log10_prefactor": 12.8}, {"step": "acac* → CH3C(O)CHC(CH2)O* + H*", "times": "2/3", "rev-vdW-DF2": [0.44, 1.16, 1.4, 3.2, 4.5], "r²SCAN+rVV10": [0.18, 1.05, 2.5, 4.1, 5.3], "optB88-vdW": [0.57, 1.29, -0.1, 2.0, 3.5], "RPBE": [0.95, 1.57, -3.0, -0.4, 1.4], "bonds_at_the_saddle": "C–H 1.68 Å", "log10_prefactor": 13.4}, {"step": "CH3C(O)CHC(CH2)O* → CH3C(CH)O* + CH2CO*", "times": "2/3", "rev-vdW-DF2": [1.32, 1.32, 0.9, 3.3, 5.0], "r²SCAN+rVV10": [1.51, 1.53, -1.4, 1.4, 3.3], "optB88-vdW": [1.31, 1.31, 1.2, 3.5, 5.2], "RPBE": [0.72, 0.98, 4.5, 6.2, 7.5], "bonds_at_the_saddle": "C–C 2.54 Å", "log10_prefactor": 14.9}, {"step": "CH3C(CH)O* → CH3C(C)O* + H*", "times": "2/3", "rev-vdW-DF2": [0.83, 1.45, -0.7, 1.8, 3.5], "r²SCAN+rVV10": [0.8, 1.48, -1.0, 1.5, 3.3], "optB88-vdW": [0.87, 1.5, -1.2, 1.3, 3.1], "RPBE": [0.86, 1.53, -1.5, 1.1, 2.9], "bonds_at_the_saddle": "C–H 1.86 Å", "log10_prefactor": 14.5}, {"step": "acac* + H* → Hacac*", "times": "4/3", "rev-vdW-DF2": [-0.1, 0.94, 4.2, 5.8, 7.0], "r²SCAN+rVV10": [0.28, 1.18, 1.6, 3.7, 5.2], "optB88-vdW": [-0.1, 0.99, 3.6, 5.4, 6.6], "RPBE": [-0.41, 1.01, 3.3, 5.1, 6.4], "bonds_at_the_saddle": "O–H 1.42 Å", "log10_prefactor": 14.1}, {"step": "Hacac* → Hacac(g)", "times": "4/3", "rev-vdW-DF2": [0.58, 0.58, 10.8, 11.7, 12.3], "r²SCAN+rVV10": [0.81, 0.81, 8.3, 9.7, 10.6], "optB88-vdW": [0.73, 0.73, 9.2, 10.4, 11.2], "RPBE": [-0.42, 0.0, 13.0, 13.1, 13.1], "log10_prefactor": 16.8}, {"step": "CH2CO* → CH2CO(g)", "times": "2/3", "rev-vdW-DF2": [0.39, 0.39, 12.1, 12.6, 13.0], "r²SCAN+rVV10": [0.55, 0.55, 10.4, 11.2, 11.8], "optB88-vdW": [0.42, 0.42, 11.7, 12.3, 12.7], "RPBE": [-0.16, 0.0, 13.0, 13.1, 13.1], "log10_prefactor": 16.0}, {"step": "Cu* → Cu(s)", "reaction_energy_eV": {"rev-vdW-DF2": -0.81, "r²SCAN+rVV10": -0.97, "optB88-vdW": -0.76, "RPBE": -0.7}}]}, {"dose": "NH3", "sum": "2/3 CH3C(C)O* + NH3(g) → 2/3 CH3CCH(g) + 1/2 NHNH(g) + 2/3 H2O(g)", "steps": [{"step": "CH3C(C)O* → CH3CC* + O*", "times": "2/3", "rev-vdW-DF2": [0.29, 1.14, 0.8, 2.9, 4.3], "r²SCAN+rVV10": [0.09, 1.06, 1.7, 3.6, 5.0], "optB88-vdW": [0.25, 1.13, 1.0, 3.0, 4.5], "RPBE": [0.43, 1.39, -1.8, 0.7, 2.5], "bonds_at_the_saddle": "C–O 1.89 Å", "log10_prefactor": 12.9}, {"step": "NH3(g) → NH3*", "rev-vdW-DF2": [-0.68, 0.0, 5.3, 5.2, 5.2], "r²SCAN+rVV10": [-0.82, 0.0, 5.3, 5.2, 5.2], "optB88-vdW": [-0.68, 0.0, 5.3, 5.2, 5.2], "RPBE": [-0.22, 0.0, 4.7, 4.6, 4.5]}, {"step": "NH3* + O* → NH2* + OH*", "rev-vdW-DF2": [-0.02, 0.52, 8.2, 9.1, 9.7], "r²SCAN+rVV10": [-0.14, 0.48, 8.6, 9.3, 9.9], "optB88-vdW": [-0.01, 0.5, 8.4, 9.2, 9.8], "RPBE": [0.13, 0.55, 7.8, 8.7, 9.4], "bonds_at_the_saddle": "N–H 2.49 Å, H–O 0.98 Å", "log10_prefactor": 13.6}, {"step": "NH2* → NH* + H*", "times": "2/3", "rev-vdW-DF2": [0.41, 1.43, -0.4, 2.0, 3.6], "r²SCAN+rVV10": [0.29, 1.42, -0.2, 2.1, 3.7], "optB88-vdW": [0.45, 1.49, -1.1, 1.4, 3.1], "RPBE": [0.52, 1.57, -1.9, 0.7, 2.6], "bonds_at_the_saddle": "N–H 1.62 Å", "log10_prefactor": 14.5}, {"step": "CH3CC* + H* → CH3CCH*", "times": "2/3", "rev-vdW-DF2": [-0.48, 1.1, 2.6, 4.6, 6.0], "r²SCAN+rVV10": [-0.46, 1.26, 0.9, 3.2, 4.8], "optB88-vdW": [-0.43, 1.13, 2.2, 4.3, 5.7], "RPBE": [-0.37, 1.01, 3.5, 5.3, 6.6], "bonds_at_the_saddle": "C–H 1.43 Å", "log10_prefactor": 14.2}, {"step": "CH3CCH* → CH3CCH(g)", "times": "2/3", "rev-vdW-DF2": [1.36, 1.36, 2.8, 5.2, 6.9], "r²SCAN+rVV10": [1.79, 1.79, -1.7, 1.5, 3.7], "optB88-vdW": [1.25, 1.25, 4.0, 6.2, 7.7], "RPBE": [0.47, 0.47, 12.3, 13.1, 13.1], "log10_prefactor": 17.2}, {"step": "NH2* + O* → NH* + OH*", "times": "1/3", "rev-vdW-DF2": [-0.15, 0.73, 6.7, 7.8, 8.5], "r²SCAN+rVV10": [-0.21, 0.75, 6.5, 7.6, 8.4], "optB88-vdW": [-0.13, 0.78, 6.1, 7.3, 8.2], "RPBE": [-0.05, 0.82, 5.8, 7.0, 7.9], "bonds_at_the_saddle": "N–H 1.33 Å, H–O 1.22 Å", "log10_prefactor": 14.2}, {"step": "2 NH* → NHNH*", "times": "1/2", "rev-vdW-DF2": [0.92, 1.63, -4.0, -1.0, 1.2], "r²SCAN+rVV10": [1.15, 1.78, -5.6, -2.3, 0.1], "optB88-vdW": [0.95, 1.64, -4.1, -1.0, 1.1], "RPBE": [0.79, 1.65, -4.2, -1.2, 1.0], "bonds_at_the_saddle": "N–N 1.88 Å", "log10_prefactor": 13.4}, {"step": "NHNH* → NHNH(g)", "times": "1/2", "rev-vdW-DF2": [0.96, 0.96, 7.1, 8.8, 9.9], "r²SCAN+rVV10": [1.34, 1.34, 3.1, 5.4, 7.0], "optB88-vdW": [0.91, 0.91, 7.7, 9.2, 10.2], "RPBE": [0.1, 0.1, 13.0, 13.1, 13.1], "log10_prefactor": 17.2}, {"step": "2 OH* → H2O* + O*", "times": "2/3", "rev-vdW-DF2": [0.55, 0.55, 8.4, 9.3, 9.9], "r²SCAN+rVV10": [0.78, 0.78, 5.9, 7.5, 8.5], "optB88-vdW": [0.56, 0.56, 8.3, 9.3, 9.8], "RPBE": [0.26, 0.34, 10.2, 10.7, 11.0], "bonds_at_the_saddle": "O–H 1.38 Å, H–O 1.11 Å", "log10_prefactor": 14.2}, {"step": "H2O* → H2O(g)", "times": "2/3", "rev-vdW-DF2": [0.31, 0.31, 11.7, 12.1, 12.3], "r²SCAN+rVV10": [0.44, 0.44, 10.2, 10.8, 11.3], "optB88-vdW": [0.32, 0.32, 11.5, 11.9, 12.2], "RPBE": [-0.04, 0.0, 13.0, 13.1, 13.1], "log10_prefactor": 14.8}]}]}, "competing_reactions": {"fastest_steps_of_each_reactant_and_ligand": {"Cu(acac)2*": [{"step": "Cu(acac)2* → Cu(acac)* + acac*", "values": "as above"}, {"step": "Cu(acac)2* + H* → Cu(acac)* + Hacac*", "note": "Its top is the highest of several saddles.", "rev-vdW-DF2": [-0.14, 0.66, 5.8, 7.0, 7.9], "r²SCAN+rVV10": [0.23, 0.85, 3.8, 5.3, 6.4], "optB88-vdW": [-0.08, 0.69, 5.5, 6.7, 7.6], "RPBE": [-0.96, 0.73, 5.1, 6.4, 7.4], "bonds_at_the_saddle": "Cu–O 2.03 Å, O–H 1.48 Å", "log10_prefactor": 12.8}, {"step": "Cu(acac)2* → Cu(acac)2(g)", "rev-vdW-DF2": [1.55, 1.55, 1.6, 4.4, 6.4], "r²SCAN+rVV10": [2.0, 2.0, -3.2, 0.4, 2.9], "optB88-vdW": [1.8, 1.8, -1.0, 2.2, 4.5], "RPBE": [-0.94, 0.0, 13.0, 13.1, 13.1], "log10_prefactor": 18.0}], "NH3*": [{"step": "NH3* → NH3(g)", "rev-vdW-DF2": [0.68, 0.68, 8.7, 9.7, 10.4], "r²SCAN+rVV10": [0.82, 0.82, 7.1, 8.4, 9.3], "optB88-vdW": [0.68, 0.68, 8.6, 9.6, 10.3], "RPBE": [0.22, 0.22, 13.0, 13.1, 13.1], "log10_prefactor": 15.6}, {"step": "NH3* + N* → NH2* + NH*", "rev-vdW-DF2": [-0.7, 0.43, 8.9, 9.4, 9.7], "r²SCAN+rVV10": [-0.82, 0.46, 8.5, 9.1, 9.5], "optB88-vdW": [-0.7, 0.44, 8.8, 9.3, 9.7], "RPBE": [-0.56, 0.49, 8.2, 8.8, 9.3], "bonds_at_the_saddle": "N–H 1.20 Å, N–H 1.45 Å", "log10_prefactor": 13.2}, {"step": "NH3* + O* → NH2* + OH*", "values": "as above"}, {"step": "NH3* → NH2* + H*", "rev-vdW-DF2": [0.54, 1.65, -2.7, -0.1, 1.8], "r²SCAN+rVV10": [0.36, 1.64, -2.7, 0.0, 1.9], "optB88-vdW": [0.57, 1.69, -3.2, -0.4, 1.5], "RPBE": [0.71, 1.77, -4.1, -1.2, 0.9], "bonds_at_the_saddle": "N–H 1.67 Å", "log10_prefactor": 14.4}], "acac*": [{"step": "acac* + NH3* → Hacac* + NH2*", "rev-vdW-DF2": [0.45, 0.81, 4.6, 5.8, 6.7], "r²SCAN+rVV10": [0.64, 0.97, 2.9, 4.5, 5.6], "optB88-vdW": [0.48, 0.82, 4.5, 5.7, 6.6], "RPBE": [0.3, 0.74, 5.4, 6.5, 7.3], "bonds_at_the_saddle": "N–H 1.46 Å, O–H 1.12 Å", "log10_prefactor": 13.0}, {"step": "acac* → CH3C(O)CHC(CH2)O* + H*", "values": "as above"}, {"step": "acac* → CH3C(CH)O* + CH3CO*", "rev-vdW-DF2": [1.1, 1.28, -0.8, 1.4, 3.1], "r²SCAN+rVV10": [1.03, 1.26, -0.6, 1.6, 3.2], "optB88-vdW": [1.2, 1.38, -1.9, 0.6, 2.3], "RPBE": [1.09, 1.5, -3.2, -0.5, 1.4], "bonds_at_the_saddle": "C–C 2.19 Å", "log10_prefactor": 12.7}]}, "the_precursor_alone": {"about": "One dose and purge of the precursor on the clean face at 400 °C, in rev-vdW-DF2's simulation.", "gases_given_off_less_taken_up_per_nm2": {"CH2CO(g)": 6.4, "Cu(acac)2(g)": -5.8, "Hacac(g)": 5.2, "H2O(g)": 2.4, "CH3CCH(g)": 2.2, "H2(g)": 0.94, "CO(g)": 0.016}, "left_on_each_nm2": {"CH3C(C)O*": 2.9, "CH2CC*": 1.2, "O*": 1.1, "CH3CC*": 0.085, "CH3C(CH)O*": 0.054}, "one_of_its_routes": "Cu(acac)2(g) → Cu(s) + 4/3 Hacac(g) + 2/3 CH3C(C)O* + 2/3 CH2CO(g)", "steps": [{"step": "Cu(acac)2(g) → Cu(acac)2*", "values": "as above"}, {"step": "Cu(acac)2* → Cu(acac)* + acac*", "values": "as above"}, {"step": "Cu(acac)* → Cu* + acac*", "values": "as above"}, {"step": "acac* → CH3C(O)CHC(CH2)O* + H*", "times": "2/3", "values": "as above"}, {"step": "CH3C(O)CHC(CH2)O* → CH3C(CH)O* + CH2CO*", "times": "2/3", "values": "as above"}, {"step": "CH3C(CH)O* → CH3C(C)O* + H*", "times": "2/3", "values": "as above"}, {"step": "acac* + H* → Hacac*", "times": "4/3", "values": "as above"}, {"step": "Hacac* → Hacac(g)", "times": "4/3", "values": "as above"}, {"step": "CH2CO* → CH2CO(g)", "times": "2/3", "values": "as above"}, {"step": "Cu* → Cu(s)", "values": "as above"}]}, "by_thermodynamics": {"about": "Each reactant's most favourable overall reaction by itself or with the film, whatever its rate, among the calculated solids and this network's gases, by rev-vdW-DF2's free energy at 300 °C.", "Cu(acac)2": {"reaction": "Cu(acac)2(g) → Cu(s) + 9/2 C(s) + 2 CO2(g) + 7/2 CH4(g)", "electronic energy, and free energy at 200, 300 and 400 °C with each gas at 1 bar, in eV": {"rev-vdW-DF2": [-3.47, -6.43, -6.98, -7.52], "r²SCAN+rVV10": [-3.21, -6.17, -6.73, -7.27], "optB88-vdW": [-3.44, -6.4, -6.96, -7.5], "RPBE": [-3.61, -6.57, -7.13, -7.67]}, "agreement": "The functionals agree on the sign at 300 °C, where they differ by up to 0.40 eV, or 6% of its mean size."}, "NH3": {"reaction": "NH3(g) → 3/2 H2(g) + 1/2 N2(g)", "electronic energy, and free energy at 200, 300 and 400 °C with each gas at 1 bar, in eV": {"rev-vdW-DF2": [0.84, -0.01, -0.12, -0.24], "r²SCAN+rVV10": [0.99, 0.14, 0.03, -0.09], "optB88-vdW": [0.77, -0.08, -0.19, -0.31], "RPBE": [0.8, -0.05, -0.16, -0.28]}, "agreement": "The functionals disagree on the sign at 300 °C, where they differ by up to 0.22 eV, or 176% of its mean size."}}, "decomposition_in_the_gas": {"method": "Single points in Gaussian bases in our DFT code, on PBE0-D3(BJ) structures, for the single steps that a search with the learned potential OrbMol-v2 found likeliest. Saddles have transition-state theory's rates, and bonds that break without one a ceiling, from rejoining at every collision. The rates are for 10 Pa of the vapour in 100 Pa of N2, and are forward ones alone, so less is lost where the products rejoin. Surfaces, chains and routes of several steps aren't counted, and can be far faster. Against 5 measured rates of silanes' and aluminium alkyls' eliminations at high pressure, the rates were off by a mean factor of 18.1 in ωB97M-V, 19.8 in PBE0-D3(BJ) and 86.0 in r²SCAN-D4. As free-energy barriers, in ωB97M-V, 8 differences between them of over 0.2 eV (0.68 on average) were 29% off, and 100% had the right sign. So ωB97M-V missed our pass mark (tenfold, with differences under 50% off and 85% right in sign). No transition metal's rate was checked, nor the slowing at low pressure. These rates aren't in the simulation.", "Cu(acac)2": {"fastest_at_400_°C": "Cu(acac)2 → Cu(acac) + acac", "log10 of a ceiling on the calculated channels' forward rate per second at 200, 300 and 400 °C": {"ωB97M-V": [-11.2, -6.0, -2.1], "PBE0-D3(BJ)": [-11.6, -6.8, -3.0], "r²SCAN-D4": [-8.2, -4.2, -1.4], "ωB97M(2)": [-9.2, -4.1, -0.4]}}, "NH3": {"fastest_at_400_°C": "NH3 → NH2 + H", "log10 of a ceiling on the calculated channels' forward rate per second at 200, 300 and 400 °C": {"ωB97M-V": [-38.2, -29.6, -23.6], "PBE0-D3(BJ)": [-36.8, -28.6, -22.7], "r²SCAN-D4": [-36.3, -28.1, -22.3], "ωB97M(2)": [-38.4, -29.8, -23.8], "CCSD(T)": [-37.9, -29.4, -23.5]}}}}, "simulated_growth": {"about": "Simulated every 25 °C. Growth is the metal's atoms a nm² in the last cycle, and counts from 0.15. It's unlimited, as in chemical vapour deposition, if it's over 30 or if a dose of the precursor by itself still deposits over a quarter as much after 200 to 1,900 s of it, on the shared steps, which lack any traps or routes that this cycle's add. That deposit may then still be changing, by tenfold or more. What one reactant deposits otherwise is named at about that share, and etching is a net loss of the metal. Such rates assume an endless supply of gas. Self-limited growth needn't be saturated, since the cycle may clear the residues that stop a reactant by itself. A window is where growth is self-limited, the metal's share of the deposit is within 9 at.% of the film's, the precursor doesn't go on depositing with its residues, and no foreign solid is named. One is named only if it's favoured at the end of every dose (in unlimited growth, of the precursor's), among the elements and the incomplete set of compounds, nearly all binary, that were calculated. The face also has to hold over one atom a nm² of each of its foreign elements, even if only in whole ligands, so a solid may be favoured within a window too. Of several, the one that gains most for each of its atoms is named, though another may be more stable. All four functionals put every checked deposition from a halide, a carbonyl or RuO4 too far uphill, by about half of its enthalpy's mean size, so a lack of growth, or etching, may be false even where they agree.", "doubt": "As the precursor lands, a ligand already lets go of much of its hold on the metal, so its binding includes that, and its first barriers aren't those of the whole molecule. Whether a search finds such a form is partly chance, and can make similar precursors' binding differ by over 2 eV. The precursor's carbon has no sink in the model's main runs, so any that stays shuts the face, and limits the growth by assumption. A lack of deposition by the precursor alone, or a window's upper end, is therefore no sign that it's stable. In the other limit, if its carbon can also become graphite with no barrier, which may be too easy, the precursor alone first goes on depositing at 450 °C in rev-vdW-DF2. Only bare C atoms and chains become graphite, so any other fragments can jam the face, and delay that by over 100 K.", "rev-vdW-DF2": {"outcomes": {"50 to 125 °C": "no growth of Cu, with solid Cu3N (which is unstable to its elements at 300 °C, and so stands for an impure film) favoured", "150 °C": "no growth of Cu", "175 to 225 °C": "no growth of Cu, with solid C favoured", "250 to 325 °C": "self-limited growth, with solid C favoured", "350 to 650 °C": "self-limited growth"}, "°C": [100, 150, 200, 250, 300, 350, 400], "Cu in a cycle": [0.018, 0, 0.0057, 0.23, 2.4, 5.3, 5.9], "Cu from the precursor alone, with no sink for its carbon": [0, 0.023, 0, 0, 0, 0.013, 0], "Cu from the precursor alone, if its residues can form solids, and its carbon graphite, with no barrier": [0, 0.023, 0, 0, 0, 0.013, 0], "still_changing_in_the_last_cycle": "125 °C", "earlier_cycles_that_did_grow_where_the_last_doesn't,_if_ten_or_more": {"125 °C": 13, "150 °C": 13}, "C left in broken ligands by its first dose": [0.7, 4.1, 11, 17, 17, 14, 13], "at_225_°C_where_the_cycles_give_no_growth": {"left_on_each_nm2": {"NH*": 4.3, "CH3CC*": 3.8, "CH3C(CH)O*": 1.3, "CH2CC*": 0.33}, "most_limiting_step": "2 NH* → NHNH*, in the dose and purge of NH3. Its barrier on the bare face is 1.63 eV. Made ten times faster both ways, it raises the growth a few cycles later from 0.043 to 0.087, the most of 13 tried that pile up no residue. Over the last 20 of 200 more cycles the mean growth is 0.12 with that haste, and 0.042 without."}}, "r²SCAN+rVV10": {"outcomes": {"50 to 150 °C": "no growth of Cu", "175 to 275 °C": "no growth of Cu, with solid C favoured", "300 to 350 °C": "self-limited growth, with solid C favoured", "375 to 650 °C": "self-limited growth"}, "°C": [100, 150, 200, 250, 300, 350, 400], "Cu in a cycle": [0, 0.03, 0, 0.042, 0.41, 2.3, 3.4], "Cu from the precursor alone, with no sink for its carbon": [0, 0, 0.015, 0, 0, 0, 0.0055], "Cu from the precursor alone, if its residues can form solids, and its carbon graphite, with no barrier": [0, 0, 0.015, 0, 0, 0, 0.0079], "still_changing_in_the_last_cycle": "150 °C", "earlier_cycles_that_did_grow_where_the_last_doesn't,_if_ten_or_more": {"50 °C": 12, "200 °C": 10}, "C left in broken ligands by its first dose": [6.8, 13, 16, 13, 17, 17, 16], "at_275_°C_where_the_cycles_give_no_growth": {"left_on_each_nm2": {"NH*": 3.6, "CH2CC*": 3.5, "CH3CC*": 1.4, "N*": 0.43}, "most_limiting_step": "CH3CC* + H* → CH3CCH*, in the dose and purge of NH3. Its barrier on the bare face is 1.26 eV. Made ten times faster both ways, it raises the growth a few cycles later from 0.14 to 0.54, the most of 20 tried that pile up no residue. Over the last 20 of 200 more cycles the mean growth is 0.54 with that haste, and 0.14 without."}}, "optB88-vdW": {"outcomes": {"50 to 150 °C": "no growth of Cu, with solid Cu3N (which is unstable to its elements at 300 °C, and so stands for an impure film) favoured", "175 °C": "no growth of Cu", "200 to 250 °C": "no growth of Cu, with solid C favoured", "275 to 350 °C": "self-limited growth, with solid C favoured", "375 to 650 °C": "self-limited growth"}, "°C": [100, 150, 200, 250, 300, 350, 400], "Cu in a cycle": [0.015, 0, 0.0077, 0.12, 1.6, 4.5, 5.8], "Cu from the precursor alone, with no sink for its carbon": [0, 0.022, 0, 0, 0, 0.019, 0.014], "Cu from the precursor alone, if its residues can form solids, and its carbon graphite, with no barrier": [0, 0.022, 0, 0, 0, 0.022, 0.019], "still_changing_in_the_last_cycle": "125 °C", "earlier_cycles_that_did_grow_where_the_last_doesn't,_if_ten_or_more": {"125 °C": 13, "150 °C": 22, "175 °C": 14, "250 °C": 10}, "C left in broken ligands by its first dose": [0.034, 0.45, 4.9, 16, 17, 15, 12], "at_250_°C_where_the_cycles_give_no_growth": {"left_on_each_nm2": {"CH3CC*": 4.8, "NH*": 3.0, "CH3C(CH)O*": 0.4, "CH2CC*": 0.16}, "most_limiting_step": "CH3CC* + H* → CH3CCH*, in the dose and purge of NH3. Its barrier on the bare face is 1.13 eV. Made ten times faster both ways, it raises the growth a few cycles later from 0.12 to 0.9, the most of 14 tried that pile up no residue. Over the last 20 of 200 more cycles the mean growth is 0.9 with that haste, and 0.12 without."}}, "RPBE": {"outcomes": {"50 to 650 °C": "no growth of Cu"}, "°C": [100, 150, 200, 250, 300, 350, 400], "Cu in a cycle": [0, 0, 0, 0, 0, 0, 0], "Cu from the precursor alone, with no sink for its carbon": [0, 0, 0, 0, 0, 0, 0], "Cu from the precursor alone, if its residues can form solids, and its carbon graphite, with no barrier": [0, 0, 0, 0, 0, 0, 0], "C left in broken ligands by its first dose": [0, 0, 0, 0, 0, 0, 0], "at_400_°C_where_the_cycles_give_no_growth": {"left_on_each_nm2": {}, "most_limiting_step": "Cu(acac)2* → Cu(acac)* + acac*, in the dose and purge of Cu(acac)2. Its barrier on the bare face is 0.00 eV. Made ten times faster both ways, it raises the growth a few cycles later from 8.5e-08 to 1.4e-07, the most of 39 tried that pile up no residue. Over the last 20 of 200 more cycles the mean growth is 1.4e-07 with that haste, and 8.5e-08 without."}}, "rev-vdW-DF2, if every adsorbate crowds every other": {"50 to 200 °C": "no growth of Cu", "225 to 250 °C": "no growth of Cu, with solid C favoured", "275 to 325 °C": "self-limited growth, with solid C favoured", "350 to 650 °C": "self-limited growth"}}, "one_simulated_cycle": {"about": "Cycle 4 of rev-vdW-DF2's simulation at 375 °C, on each nm². Only the largest amounts are given.", "doses": [{"dose": "Cu(acac)2", "gases_given_off_less_taken_up": {"CH2CO(g)": 6.2, "Cu(acac)2(g)": -5.7, "Hacac(g)": 5.2, "CH3CCH(g)": 2.0, "H2O(g)": 1.9, "H2(g)": 0.57, "NH3(g)": 0.087}, "left_after_its_purge": {"CH3C(C)O*": 2.9, "O*": 0.89, "CH3C(CH)O*": 0.56, "CH2CC*": 0.51, "CH3CC*": 0.27, "N*": 0.086}}, {"dose": "NH3", "gases_given_off_less_taken_up": {"NH3(g)": -5.7, "H2O(g)": 4.3, "CH3CCH(g)": 4.2, "NHNH(g)": 2.2, "N2(g)": 0.64, "H2(g)": 0.037, "C2H2(g)": 0.0098}, "left_after_its_purge": {"N*": 0.12, "NH*": 0.063}}]}, "simulated_window_up_to_400_°C": {"rev-vdW-DF2": "350 to 400 °C", "r²SCAN+rVV10": "375 to 400 °C", "optB88-vdW": "375 to 400 °C", "RPBE": "none", "agreement": "The functionals disagree on whether there is one.", "rev-vdW-DF2, if every adsorbate crowds every other": "350 to 400 °C", "what the precursor's own deposition leaves of each window if its carbon can also become graphite with no barrier": {"rev-vdW-DF2": "350 to 400 °C", "r²SCAN+rVV10": "375 to 400 °C", "optB88-vdW": "375 to 400 °C"}, "caveat": "Within rev-vdW-DF2's window, a long dose of the precursor by itself favours solid C. It might go on decomposing on that solid, which the model can't show, so a real window may end far lower.", "solids_within_a_cycle": "At 375 °C rev-vdW-DF2 favours solid C after Cu(acac)2, by 1.02 eV an atom. The model keeps such atoms on top, for another dose to remove, so a real film may be less pure, or that solid.", "self-limited growth, without the window's other conditions": {"rev-vdW-DF2": "250 to 400 °C", "r²SCAN+rVV10": "300 to 400 °C", "optB88-vdW": "275 to 400 °C", "RPBE": "none"}}}